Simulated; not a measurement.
{"formula": "Sc2Ir3Ge", "space_group": "R-3m", "property": "optical response and colour of a metal", "method": {"name": "r²SCAN", "program": "dft", "known_error": "In our tests on 21 metals, its reflectance near 633 nm missed the measured one by 4 percentage points in the median, but by 19 to 28 in copper, TiN and AuAl₂, and in an earlier test by 38 in VN."}, "notes": ["The spectrum is that of independent particles, without local fields or spin–orbit coupling. The free electrons' damping isn't calculated, but taken as 0.1 eV. The transitions between bands are smeared by 0.1 eV, and their lifetimes, which would smooth peaks and dips, are left out.", "A reflectance is a flat surface's at normal incidence, and the colour is that of its mirror reflection in daylight. They and ε are means over polarisations. The film is free-standing and has that mean ε, and the sunlight is AM1.5G. The sphere is far smaller than the wavelength, and a value for a range is a mean over photon energy. The dip is the lowest clear local minimum from 390 to 750 nm, and its place is only rough.", "The lowest plasmon is taken as the first energy at which ε₁ rises through zero with an ε₂ under 2, or under 5 if that zero is sharp. The strongest peak of energy loss can lie far higher. Over 8 eV ε₁ often grazes zero, so the plasmon can be many eV wide, and another zero could have counted. Its energy hasn't been tested against measurement."], "structure": {"cell": {"a": 5.411, "c": 11.639}, "sites": [["Sc", "6c", 0, 0, 0.3734], ["Ir", "9d", 0.5, 0, 0.5], ["Ge", "3a", 0, 0, 0]], "relaxed_in": "r²SCAN", "starting_structure": "a calculated one from the Alexandria database"}, "values": {"unscreened_plasma_energy_of_free_electrons_eV": 4.07, "least_unscreened_plasma_energy_over_polarisations_eV": 3.29, "polarisation_of_plasmon_and_onset": "along c", "lowest_plasmon_eV": 15.71, "interband_onset_eV": null, "reflectance_percent": {"450 nm": 54, "550 nm": 59, "633 nm": 58, "650 nm": 60}, "permittivity_at_633_nm": {"ε1": -2.4, "ε2": 21}, "dip_in_reflectance": {"wavelength_nm": 600, "reflectance_percent": 55}, "interband_ε2": {"0.5 eV": 62, "0.75 eV": 67, "1 eV": 42, "1.25 eV": 36, "1.5 eV": 27, "2 eV": 21, "3 eV": 12, "5 eV": 8.2}, "plasmonic_quality_−ε1/ε2_at_633_nm": 0.11, "colour_CIELAB": {"L*": 81, "a*": -4, "b*": 4, "C*": 6}, "sunlight_absorbed_by_an_opaque_piece_percent": 39, "daylight_through_a_10_nm_film_percent": 19, "width_of_hyperbolic_range_eV": 0.0, "absorption_of_a_small_sphere_in_water_um2_per_um3": {"400 to 700 nm": 15, "700 to 1350 nm": 3.6}, "mean_interband_ε2_from_800_to_2500_nm": 47}, "ground_state": {"method": "r²SCAN", "program": "dft", "energy_above_hull_meV_per_atom": 78, "magnetic_order": "none"}, "notes_on_the_results": {"notes": ["The free electrons' plasma energy is 4.07 eV (3.3 across c and 5.3 along c). The plasmon is given for light polarised along c, where the crystal conducts best. That polarisation's ε₁ first rises through zero at 2.91 eV, but with an ε₂ of 11 that is too damped to count as a plasmon. The lowest zero that is sharp, or has little loss, is the plasmon at 15.71 eV.", "Up to 8 eV, the mean ε₂ of the transitions between bands has a local peak of 75 at 0.6 eV. For light polarised along c, the ε₂ of the transitions between bands is already over 1 at 0.3 eV, the lowest energy that is looked at, so no onset is given. A clear window, in which it stays under 1 just above the plasmon, is looked for only where the plasmon lies under 5 eV.", "At 633 nm, depending on the polarisation, it reflects 57% across c and 60% along c, a contrast of 4 points by the unrounded values.", "The absorption of a small sphere of it in water has no strong, clear peak between 0.5 and 5 eV, but rises to 57 μm² per μm³ by 5 eV. The sphere's plasmon needs ε₁ near −3.5 and a small ε₂.", "From 0.51 eV to 1.81 eV, ε₁ is negative for one polarisation and positive for another, and that is the widest of several such stretches. But to count as hyperbolic it has to be larger in size than ε₂ in both, and no such range is 0.05 eV wide. Within that stretch it comes nearest at 1.08 eV, where ε is 16 + 34i across c and −52 + 50i along c."]}, "run_times": {"this_property": ["r²SCAN single point with independent-particle optics (6 atoms, 676 k-points, 338-point k-mesh for the optics, 100 bands, k·p interpolation between the k-points): 57 s on 4 vCPUs (AMD EPYC)."]}}